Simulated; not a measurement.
{"formula": "Rb3NaCu2P2", "space_group": "Pm", "property": "refractive index and optical absorption", "method": {"name": "r²SCAN+rVV10 by independent particles, moved to HSE06's gap, without excitons, local fields, phonons or spin–orbit coupling", "program": "dft", "known_error": "In our tests on 54 crystals with direct gaps over 1.2 eV, it missed the refractive index measured below the gap by 3% on average, while Abbe numbers were about a quarter too high, and absorption near the edge was often only half the measured."}, "notes": ["The onsets share the error of HSE06's gap. In our tests on 80 compounds of Cu or Ag, HSE06 missed the measured gap by 0.35 eV on average, and was usually too narrow.", "The remaining notes are on the crystal's structure and ground state.", "The gap in r²SCAN+rVV10 is typically 20 to 30% too narrow, by our tests."], "caution": "Some of these results are doubtful; see the notes after them.", "values": {"refractive_index_at_long_wavelengths": 2.51, "electronic_permittivity": 6.35, "refractive_index_at_589_nm": 3.11, "refractive_index_at_589_nm_by_polarisation": {"at 35° from a": 2.57, "at 50° from c": 3.06, "along b": 3.7}, "birefringence_at_long_wavelengths": 0.45, "birefringence_at_589_nm": 1.127, "abbe_number": null, "onset_of_direct_absorption_at_1_per_μm_eV": 1.83, "onset_above_band_gap_eV": 0.19, "onset_of_direct_absorption_at_10_per_μm_eV": 2.27, "direct_absorption_at_589_nm_per_μm": 6.3, "efficiency_of_an_ideal_solar_cell_0.5_μm_thick_by_direct_absorption_percent": 23.3}, "structure": {"cell": {"a": 6.143, "b": 5.591, "c": 6.44, "beta": 105.22}, "sites": [["Rb", "1a", 0, 0, 0], ["Rb", "1a", 0.3583, 0, 0.6818], ["Rb", "1b", 0.0974, 0.5, 0.3683], ["Na", "1b", 0.7094, 0.5, 0.6546], ["Cu", "2c", 0.5647, 0.2406, 0.2073], ["P", "1a", 0.7828, 0, 0.4509], ["P", "1b", 0.3907, 0.5, 0.9592]], "relaxed_in": "r²SCAN+rVV10", "starting_structure": "a calculated one from the Open Quantum Materials Database"}, "ground_state": {"method": "r²SCAN+rVV10", "program": "dft", "energy_above_hull_meV_per_atom": 33, "magnetic_order": "none"}, "notes_on_the_results": {"notes": ["Every transition is moved up by 0.52 eV, which makes the least direct gap 1.77 eV, as in HSE06. The band gap in HSE06 is 1.64 eV, and without phonons nothing is absorbed between the two.", "The transition across r²SCAN+rVV10's least direct gap, at Γ, is weak: its Kane energy 2|p|²/m is 0.15 eV, as a mean over polarisations. The first transition at that point whose mean Kane energy is 1 eV or more lies 0.13 eV higher.", "Some polarisation reaches 1 per μm at 1.80 eV, and at 1.92 eV all of them do, a spread of 0.12 eV. The first polarisation lies at 30° from a and the last at 52° from c, 83° apart.", "Up to 9 eV, the mean ε₂, smoothed by 0.1 eV, has a peak of 7.3 at 3.1 eV.", "Light of 589 nm lies above the direct gap, so the index there is the real part of a complex one, which we haven't tested and which can change fast with the wavelength. The mean index rises by 0.1914 from 656 to 486 nm, for an Abbe number of 11.0, which doesn't count, since the crystal absorbs at or near those wavelengths.", "The mean indices, the absorption, its onsets and the efficiency are from n and k averaged over the three principal polarisations, whose permittivities are the eigenvalues of the complex tensor. The electronic permittivity is the mean of those eigenvalues in the static limit, and so needn't be the mean index squared. At 589 nm the three polarisations have indices of 2.57, 3.06 and 3.70, and coefficients 4πk/λ of 1.6, 2.4 and 15 per μm. The onsets that are given for single polarisations are for linear ones, which needn't be these. Where the polarisations differ much, a real film or powder can be far from their mean, depending on its grains' size and orientation.", "Sunlight (AM1.5G) offers 24.5 mA/cm² above the band gap of 1.64 eV, of which a film 500 nm thick on a mirror, with no reflection at its front, absorbs 19.0 by direct transitions. With only the radiative loss of a perfect absorber with that gap, a film's efficiency would be 23.3%."]}, "run_times": {"this_property": ["HSE06 single point with band energies (8 atoms, 80 k-points, bands at 4 k-points): 40 s on 16 vCPUs (Intel Xeon).", "r²SCAN+rVV10 single point with independent-particle optics (8 atoms, 80 k-points, 81 bands, k·p interpolation between the k-points): 66 s on 4 vCPUs (Intel Xeon).", "r²SCAN+rVV10 single point with independent-particle optics (8 atoms, 80 k-points, 1 k-point for the optics, 13 empty bands): 49 s on 4 vCPUs (Intel Xeon).", "Together these used 18 vCPU-minutes."]}}